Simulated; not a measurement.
{"formula": "EuIrGe3", "space_group": "I4mm", "property": "the elastic constants, and the bulk, shear and Young's moduli, in a hybrid", "method": {"name": "small strains in a hybrid, starting from the crystal as relaxed in r²SCAN0", "program": "dft", "run_in": "r²SCAN0", "in_general": "The crystal is strained slightly along each independent direction, in the hybrid that relaxed it and its own magnetic order. Each cell's atoms are relaxed on a coarse k-mesh, and r²SCAN's change of stress on a fine one corrects for that, except in a magnetic or correlated insulator, or where a strain nearly closes r²SCAN's gap. The moduli are Hill's means at 0 K. The DFT code relaxes the crystal and each strained cell's atoms, and gives the stresses. Our own scripts combine them and fit the constants.", "caveats": ["Those differ slightly, which adds to the error of any difference between the runs, and can by itself fail a check."]}, "caution": "Some of these results are doubtful; see the notes after them.", "values": {"bulk_modulus_in_GPa": 104, "shear_modulus_in_GPa": 49, "Young's_modulus_in_GPa": 128}, "structure": {"cell": {"a": 4.431, "c": 9.989}, "sites": [["Eu", "2a", 0, 0, 0], ["Ir", "2a", 0, 0, 0.3479], ["Ge", "2a", 0, 0, 0.585], ["Ge", "4b", 0, 0.5, 0.2454]], "relaxed_in": "r²SCAN0", "starting_structure": "a calculated one from the Materials Project"}, "notes_on_the_results": {"notes": ["The DFT code strained the relaxed crystal in r²SCAN0. Its largest moment is 6.92 μB. Its stresses are corrected for a coarse k-mesh by runs of r²SCAN. r²SCAN has next to no gap there, so a second coarse mesh checks that correction. With unscreened exchange a metal's shear constants may be further off.", "Elastic constants in GPa (atoms relaxed under strains of about 2%, x along a and y in the plane of a and b): C₁₁ = 182, C₁₂ = 47.9, C₁₃ = 74.1, C₃₃ = 185, C₄₄ = 43.2, C₆₆ = 46.5.", "A polycrystal, by Hill's mean: bulk modulus 104 GPa, shear modulus 49.4 GPa, Young's modulus 128 GPa, Poisson's ratio 0.30.", "With 243 k-points on the coarse mesh in place of 147, the bulk and shear moduli are 105 and 54.0 GPa, and single strains' stiffnesses move by up to 15%.", "Held at r²SCAN0's lattice and not its own, and with its atoms relaxed, r²SCAN gives a bulk modulus of 104 GPa and a shear modulus of 47.8 GPa."], "on_the_method": {"caveats": ["The DFT code strained the relaxed crystal in r²SCAN0. Its largest moment is 6.92 μB. Its stresses are corrected for a coarse k-mesh by runs of r²SCAN.", "r²SCAN has next to no gap there, so a second coarse mesh checks that correction. With unscreened exchange a metal's shear constants may be further off.", "With 243 k-points on the coarse mesh in place of 147, the bulk and shear moduli are 105 and 54.0 GPa, and single strains' stiffnesses move by up to 15%."]}}, "run_times": {"this_calculation": ["r²SCAN relaxation in a fixed cell for the elastic constants, 5 runs (5 atoms, 15×15×15 k-mesh, spin-polarised): from 3.0 min (4 steps) to 18 min (6 steps) on 16 vCPUs, summing to 38 min.", "r²SCAN0 relaxation in a fixed cell for the elastic constants, 5 runs (5 atoms, 147 k-points, spin-polarised, 5 steps): 7.2 min to 1.9 h each on 16 vCPUs, summing to 2.7 h.", "r²SCAN single point for the elastic constants, 9 runs (5 atoms, spin-polarised): from 8 s (147 k-points) to 24 s (243 k-points) on 4 vCPUs (AMD EPYC), summing to 2.8 min.", "r²SCAN single point for the elastic constants, 5 runs (5 atoms, 15×15×15 k-mesh, spin-polarised): 91 s to 4.3 min each on 16 vCPUs, summing to 12 min.", "r²SCAN0 single point for the elastic constants, 4 runs (5 atoms, 243 k-points, spin-polarised): 2.9 to 5.5 min each on 16 vCPUs, summing to 16 min.", "Together these used 61 vCPU-hours."]}}